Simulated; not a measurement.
{"formula": "KYbW2O8", "space_group": "P-1", "property": "the optical frequencies, with the atoms that move in each", "method": {"name": "lattice dynamics at Γ, starting from the crystal as relaxed in PBE+D3", "program": "our DFT code", "run_in": "PBE+D3", "as_run": ["Our DFT code calculated the vibrations at Γ by perturbation theory in PBE+D3, for the relaxed crystal, in its magnetic order."], "in_general": "The harmonic frequencies at the zone centre of the primitive cell are calculated in the ground state's own method and magnetic order, for a metal or an insulator. They leave out the longitudinal shift, anharmonicity and the rest of the zone, so they can't show that a crystal is stable. Against 15 or more crystals' measurements, r²SCAN's and HSE06's highest frequency was typically 2 or 3% off, more if soft. Our DFT code gives the force constants, or VASP the forces on displaced atoms, from which our own scripts take them. The scripts impose the crystal's symmetry and the acoustic sum rule, and find the modes.", "caveats": ["The ground state's runs didn't search the filling of the open d or f shell, so a state of lower energy, perhaps with a gap, may have been missed."]}, "notes": ["Our DFT code calculated the vibrations at Γ by perturbation theory in PBE+D3, for the relaxed crystal, in its magnetic order."], "structure": {"cell": {"a": 7.35, "b": 7.524, "c": 7.607, "alpha": 61.65, "beta": 87.66, "gamma": 61.75}, "sites": [["K", "2i", 0.206, 0.2467, 0.3001], ["Yb", "2i", 0.2467, 0.7372, 0.2918], ["W", "2i", 0.296, 0.2328, 0.8079], ["W", "2i", 0.2991, 0.7351, 0.8069], ["O", "2i", 0.0317, 0.3163, 0.7136], ["O", "2i", 0.0452, 0.8889, 0.8558], ["O", "2i", 0.2242, 0.8026, 0.5503], ["O", "2i", 0.229, 0.4454, 0.8835], ["O", "2i", 0.3668, 0.9697, 0.0842], ["O", "2i", 0.3812, 0.9462, 0.7392], ["O", "2i", 0.3839, 0.3705, 0.5751], ["O", "2i", 0.4041, 0.5399, 0.1247]], "relaxed_in": "PBE+D3", "starting_structure": "a calculated one from the Materials Project"}, "values": {"lowest_optical_vibration_at_Γ_in_cm⁻¹": 65, "highest_vibration_at_Γ_without_the_longitudinal_shift_in_cm⁻¹": 907}, "notes_on_the_results": {"notes": ["Optical vibrations at Γ in cm⁻¹, each with the element that has the largest share of its kinetic energy: 65 (46% W), 81 (79% W), 91 (56% Yb), 97 (52% W), 100 (47% K), 101 (33% W), 104 (41% K), 108 (50% Yb), 112 (40% W), 116 (71% K), 116 (55% K), 125 (58% K), 132 (39% K), 136 (65% W), 148 (39% O), 148 (65% K), 152 (61% O), 154 (68% O), 167 (56% W), 177 (71% O), 178 (35% W), 190 (49% W), 199 (88% O), 203 (58% O), 205 (43% W), 221 (83% O), 224 (94% O), 247 (67% O), 254 (89% O), 262 (80% O), 269 (92% O), 273 (96% O), 286 (97% O), 288 (97% O), 292 (96% O), 303 (89% O), 308 (96% O), 327 (93% O), 329 (95% O), 333 (88% O), 344 (85% O), 359 (95% O), 361 (94% O), 376 (92% O), 386 (89% O), 400 (97% O), 403 (96% O), 413 (96% O), 421 (98% O), 424 (90% O), 434 (99% O), 499 (100% O), 502 (100% O), 528 (93% O), 576 (91% O), 602 (98% O), 670 (97% O), 702 (95% O), 713 (94% O), 721 (95% O), 726 (94% O), 756 (93% O), 768 (92% O), 781 (91% O), 791 (92% O), 855 (99% O), 873 (97% O), 897 (98% O), 907 (97% O).", "Each element's frequency in cm⁻¹, if one of its atoms moved in every primitive cell, all in step, with the other atoms held, as a root mean square over sites and directions: K 126, Yb 133, W 255 and O 498. The root mean square of all the frequencies at Γ, with the three acoustic ones as zero, is 423 cm⁻¹."]}, "run_times": {"this_calculation": ["Our DFT code, PBE+D3 DFPT Γ-point phonons with their ground state (24 atoms, 7×7×7 k-mesh, spin-polarised): 12 h on 16 vCPUs (AMD EPYC)."]}}